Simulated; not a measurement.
{"formula": "NiRh3B3", "space_group": "R-3", "property": "electric field gradients and quadrupole couplings", "method": {"name": "r²SCAN", "program": "our DFT code", "known_error": "In our tests on 74 crystals, 83 quadrupole couplings of various elements lay typically 10% from the measured ones, and within 25% four times in five, though small ones can be far off."}, "notes": ["The gradients are for atoms at rest. Vzz is the tensor's principal value of largest size. A coupling is the size of eQVzz/h, for the isotope's tabulated quadrupole moment Q (Stone, IAEA, INDC(NDS)-0833, 2021).", "The gradient at Ni is less sure than the known error says. In our repeats of gradients over 0.3 × 10²¹ V/m² that passed our other checks, our DFT code's and VASP's sizes differed by over a quarter at 17 of 48 sites of Ni and 12 of 44 of Ir, against 4% of all others."], "caution": "Some of these results are doubtful; see the notes after them.", "structure": {"cell": {"a": 6.433, "c": 12.094}, "sites": [["Ni", "6c", 0, 0, 0.1944], ["Rh", "18f", 0.0371, 0.2807, 0.5952], ["B", "18f", 0.0157, 0.5957, 0.5653]], "relaxed_in": "r²SCAN", "starting_structure": "a calculated one from the Alexandria database"}, "values": {"sites": {"Ni": {"Vzz_1e21_V_per_m2": -3.08, "asymmetry": 0.0, "isotope": "61Ni", "quadrupole_coupling_size_MHz": 12.0, "highest_NQR_line_MHz": 6.02}, "Rh": {"Vzz_1e21_V_per_m2": -2.98, "asymmetry": 0.97}, "B": {"Vzz_1e21_V_per_m2": -0.59, "asymmetry": 0.76, "Vzz_axis": "at 78° to its shortest bond (to B)", "isotope": "11B", "quadrupole_coupling_size_MHz": 0.575, "highest_NQR_line_MHz": 0.314}}}, "ground_state": {"method": "r²SCAN", "program": "our DFT code", "energy_above_hull_meV_per_atom": 45, "magnetic_order": "none"}, "notes_on_the_results": {"notes": ["By Löwdin's projections, B's p orbital along the axis of Vzz holds 0.90 electrons, and the two across it 0.81 each on average. These counts move charge from anions to cations, so they compare only between sites with like neighbours, and to about 0.03 electron. In our tests an imbalance of under 0.2 electron followed the gradient poorly.", "At Ni and Rh, a coarser mesh of k-points may change the gradient by up to a quarter, or by 0.04 × 10²¹ V/m² where it is small.", "Where the asymmetry is near 1, Vzz's sign and axis say little."]}, "run_times": {"this_property": ["Our DFT code, r²SCAN single point with electric field gradients, 2 runs (14 atoms): 12 s (640 k-points) and 17 s (1,400 k-points) on 16 vCPUs.", "Our DFT code, r²SCAN single point (14 atoms, 640 k-points): 17 s on 16 vCPUs (Intel Xeon).", "Together these used 12 vCPU-minutes."]}}